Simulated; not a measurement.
{"series": "A film of a wurtzite-type crystal (0001), 8 cation planes thick, at the polar bulk's lattice, between NbO₂-ended SrNbO₃(001) electrodes", "what_changes": "the film", "about": "These values are gathered from the members' own records, and the series may have further members that aren't given here. A pair of members is compared in the methods that have both. The methods disagree on it if two put it in opposite orders, each by more than any stated margin, and it's otherwise too close to tell if one is within that margin. Signs are counted likewise. A percentage is null where the mean size is within the margin. Agreement between methods doesn't show that they're right.", "quantities": [{"quantity": "the electron barrier at the top electrode, with the polarisation pointing towards it, with HSE06's band edges, in eV", "methods_and_checks": ["Each is a shorted, periodic stack at 0 K, relaxed in r²SCAN+rVV10 in VASP from one domain, with interfaces that the learned potential PET-MAD proposed. The other methods are single points on that structure. The electrodes are strained onto the film, by amounts and in cells that can differ between members. An alloy is one ordered arrangement. A stack with an electrode of pure Fe, Co or Ni has collinear spin, and any other has no spin, even if it's magnetic. A barrier is the distance from the Fermi level to the film's band edge, extrapolated to its outermost cations along the straight line of the electrostatic potential at its middle's atoms, whose slope is the field. In a polar (001) fluorite that line is fitted with a tail from each face, which falls to 31% a plane, so its field is the one that the middle would have without the faces' distortions. The values with HSE06's edges are r²SCAN+rVV10's, moved by HSE06's shift of the edge in the film's bulk, so for one bulk their changes are r²SCAN+rVV10's own. These ideal interfaces miss our marks against measured ones, which are rough, oxidised and full of defects. Our 52 barriers with HSE06's edges are a mean of 0.6 eV (28%) off, counting three that we couldn't calculate as wholly wrong, and their changes between electrodes 0.47 eV (94%), with 71% of signs right. In GaN the Fermi level always came out too near the valence band, by up to 1.2 eV. In our own tests, HSE06 in the whole stack differed from its edges alone by a mean of 0.15 eV, and by up to 0.7 (25%). An electrode twice as thick moved two stacks' barriers by up to 0.07 eV (3%), and Quantum ESPRESSO matched VASP's PBEsol barriers to a mean of 0.01 eV (under 1%). Faces of nearly the same energy can have very different barriers, and the search can miss a lower one. Between HfO₂, Hf₀.₅Zr₀.₅O₂ and ZrO₂ on one electrode, beyond the usual shift between those films, 30% of the barriers differed by over 0.25 eV (14% of their mean), and the worst by 2.5 eV, which can reverse the change on switching. So such a difference may come from the face that was found, and not from the film or electrode."], "members": [{"member": "AlN", "note": "Its cell has 75 Å², with an electrode strained by up to 6%. It has doubts on a distorted electrode and the k-mesh.", "HSE06's edges on r²SCAN+rVV10's line-up": 2.13}, {"member": "GaN", "note": "Its cell has 79 Å², with an electrode strained by up to 3%. The film is reconstructed at the face that the polarisation points towards, which can move a barrier by several tenths of an eV. It has doubts on the k-mesh. ", "HSE06's edges on r²SCAN+rVV10's line-up": 1.26}]}, {"quantity": "the electron barrier at the top electrode, with the polarisation pointing towards it, in eV", "methods_and_checks": ["Each is a shorted, periodic stack at 0 K, relaxed in r²SCAN+rVV10 in VASP from one domain, with interfaces that the learned potential PET-MAD proposed. The other methods are single points on that structure. The electrodes are strained onto the film, by amounts and in cells that can differ between members. An alloy is one ordered arrangement. A stack with an electrode of pure Fe, Co or Ni has collinear spin, and any other has no spin, even if it's magnetic. A barrier is the distance from the Fermi level to the film's band edge, extrapolated to its outermost cations along the straight line of the electrostatic potential at its middle's atoms, whose slope is the field. In a polar (001) fluorite that line is fitted with a tail from each face, which falls to 31% a plane, so its field is the one that the middle would have without the faces' distortions. These ideal interfaces miss our marks against measured ones, which are rough, oxidised and full of defects. Our 52 barriers with HSE06's edges are a mean of 0.6 eV (28%) off, counting three that we couldn't calculate as wholly wrong, and their changes between electrodes 0.47 eV (94%), with 71% of signs right. In GaN the Fermi level always came out too near the valence band, by up to 1.2 eV. In our own tests, HSE06 in the whole stack differed from its edges alone by a mean of 0.15 eV, and by up to 0.7 (25%). An electrode twice as thick moved two stacks' barriers by up to 0.07 eV (3%), and Quantum ESPRESSO matched VASP's PBEsol barriers to a mean of 0.01 eV (under 1%). Faces of nearly the same energy can have very different barriers, and the search can miss a lower one. Between HfO₂, Hf₀.₅Zr₀.₅O₂ and ZrO₂ on one electrode, beyond the usual shift between those films, 30% of the barriers differed by over 0.25 eV (14% of their mean), and the worst by 2.5 eV, which can reverse the change on switching. So such a difference may come from the face that was found, and not from the film or electrode."], "members": [{"member": "AlN", "note": "Its cell has 75 Å², with an electrode strained by up to 6%. It has doubts on a distorted electrode and the k-mesh.", "r²SCAN+rVV10": 2.04, "PBEsol": 1.73, "LDA": 1.84, "RPBE": 1.78, "TASK": 2.68}, {"member": "GaN", "note": "Its cell has 79 Å², with an electrode strained by up to 3%. The film is reconstructed at the face that the polarisation points towards, which can move a barrier by several tenths of an eV. It has doubts on the k-mesh. ", "r²SCAN+rVV10": 0.89, "PBEsol": 0.76, "LDA": 0.85, "RPBE": 0.78}], "agreement": {"margin": 0.05, "all methods": {"on_each_member's_sign": {"agree": 2, "disagree": 0}, "on_each_pair's_order": {"agree": 1, "disagree": 0}}, "PBEsol against r²SCAN+rVV10": {"on_each_member's_sign": {"agree": 2, "disagree": 0}, "on_each_pair's_order": {"agree": 1, "disagree": 0}, "mean_difference": -0.22, "mean_absolute_difference_as_percent_of_the_mean_size": 15.0, "mean_absolute_difference_in_changes_between_members_as_percent_of_their_mean_size": 15.7}, "LDA against r²SCAN+rVV10": {"on_each_member's_sign": {"agree": 2, "disagree": 0}, "on_each_pair's_order": {"agree": 1, "disagree": 0}, "mean_difference": -0.12, "mean_absolute_difference_as_percent_of_the_mean_size": 8.2, "mean_absolute_difference_in_changes_between_members_as_percent_of_their_mean_size": 13.9}, "RPBE against r²SCAN+rVV10": {"on_each_member's_sign": {"agree": 2, "disagree": 0}, "on_each_pair's_order": {"agree": 1, "disagree": 0}, "mean_difference": -0.185, "mean_absolute_difference_as_percent_of_the_mean_size": 12.6, "mean_absolute_difference_in_changes_between_members_as_percent_of_their_mean_size": 13.0}}}, {"quantity": "the electron barrier at the top electrode, with the polarisation pointing away from it, with HSE06's band edges, in eV", "methods_and_checks": ["Each is a shorted, periodic stack at 0 K, relaxed in r²SCAN+rVV10 in VASP from one domain, with interfaces that the learned potential PET-MAD proposed. The other methods are single points on that structure. The electrodes are strained onto the film, by amounts and in cells that can differ between members. An alloy is one ordered arrangement. A stack with an electrode of pure Fe, Co or Ni has collinear spin, and any other has no spin, even if it's magnetic. A barrier is the distance from the Fermi level to the film's band edge, extrapolated to its outermost cations along the straight line of the electrostatic potential at its middle's atoms, whose slope is the field. In a polar (001) fluorite that line is fitted with a tail from each face, which falls to 31% a plane, so its field is the one that the middle would have without the faces' distortions. The values with HSE06's edges are r²SCAN+rVV10's, moved by HSE06's shift of the edge in the film's bulk, so for one bulk their changes are r²SCAN+rVV10's own. These ideal interfaces miss our marks against measured ones, which are rough, oxidised and full of defects. Our 52 barriers with HSE06's edges are a mean of 0.6 eV (28%) off, counting three that we couldn't calculate as wholly wrong, and their changes between electrodes 0.47 eV (94%), with 71% of signs right. In GaN the Fermi level always came out too near the valence band, by up to 1.2 eV. In our own tests, HSE06 in the whole stack differed from its edges alone by a mean of 0.15 eV, and by up to 0.7 (25%). An electrode twice as thick moved two stacks' barriers by up to 0.07 eV (3%), and Quantum ESPRESSO matched VASP's PBEsol barriers to a mean of 0.01 eV (under 1%). Faces of nearly the same energy can have very different barriers, and the search can miss a lower one. Between HfO₂, Hf₀.₅Zr₀.₅O₂ and ZrO₂ on one electrode, beyond the usual shift between those films, 30% of the barriers differed by over 0.25 eV (14% of their mean), and the worst by 2.5 eV, which can reverse the change on switching. So such a difference may come from the face that was found, and not from the film or electrode."], "members": [{"member": "AlN", "note": "Its cell has 75 Å², with an electrode strained by up to 6%. It has doubts on a distorted electrode and the k-mesh.", "HSE06's edges on r²SCAN+rVV10's line-up": 2.54}, {"member": "GaN", "note": "Its cell has 79 Å², with an electrode strained by up to 3%. The film is reconstructed at the face that the polarisation points towards, which can move a barrier by several tenths of an eV. It has doubts on the k-mesh. ", "HSE06's edges on r²SCAN+rVV10's line-up": 1.07}]}, {"quantity": "the electron barrier at the top electrode, with the polarisation pointing away from it, in eV", "methods_and_checks": ["Each is a shorted, periodic stack at 0 K, relaxed in r²SCAN+rVV10 in VASP from one domain, with interfaces that the learned potential PET-MAD proposed. The other methods are single points on that structure. The electrodes are strained onto the film, by amounts and in cells that can differ between members. An alloy is one ordered arrangement. A stack with an electrode of pure Fe, Co or Ni has collinear spin, and any other has no spin, even if it's magnetic. A barrier is the distance from the Fermi level to the film's band edge, extrapolated to its outermost cations along the straight line of the electrostatic potential at its middle's atoms, whose slope is the field. In a polar (001) fluorite that line is fitted with a tail from each face, which falls to 31% a plane, so its field is the one that the middle would have without the faces' distortions. These ideal interfaces miss our marks against measured ones, which are rough, oxidised and full of defects. Our 52 barriers with HSE06's edges are a mean of 0.6 eV (28%) off, counting three that we couldn't calculate as wholly wrong, and their changes between electrodes 0.47 eV (94%), with 71% of signs right. In GaN the Fermi level always came out too near the valence band, by up to 1.2 eV. In our own tests, HSE06 in the whole stack differed from its edges alone by a mean of 0.15 eV, and by up to 0.7 (25%). An electrode twice as thick moved two stacks' barriers by up to 0.07 eV (3%), and Quantum ESPRESSO matched VASP's PBEsol barriers to a mean of 0.01 eV (under 1%). Faces of nearly the same energy can have very different barriers, and the search can miss a lower one. Between HfO₂, Hf₀.₅Zr₀.₅O₂ and ZrO₂ on one electrode, beyond the usual shift between those films, 30% of the barriers differed by over 0.25 eV (14% of their mean), and the worst by 2.5 eV, which can reverse the change on switching. So such a difference may come from the face that was found, and not from the film or electrode."], "members": [{"member": "AlN", "note": "Its cell has 75 Å², with an electrode strained by up to 6%. It has doubts on a distorted electrode and the k-mesh.", "r²SCAN+rVV10": 2.44, "PBEsol": 2.07, "LDA": 2.2, "RPBE": 2.14, "TASK": 3.15}, {"member": "GaN", "note": "Its cell has 79 Å², with an electrode strained by up to 3%. The film is reconstructed at the face that the polarisation points towards, which can move a barrier by several tenths of an eV. It has doubts on the k-mesh. ", "r²SCAN+rVV10": 0.69, "PBEsol": 0.56, "LDA": 0.64, "RPBE": 0.6}], "agreement": {"margin": 0.05, "all methods": {"on_each_member's_sign": {"agree": 2, "disagree": 0}, "on_each_pair's_order": {"agree": 1, "disagree": 0}}, "PBEsol against r²SCAN+rVV10": {"on_each_member's_sign": {"agree": 2, "disagree": 0}, "on_each_pair's_order": {"agree": 1, "disagree": 0}, "mean_difference": -0.25, "mean_absolute_difference_as_percent_of_the_mean_size": 16.0, "mean_absolute_difference_in_changes_between_members_as_percent_of_their_mean_size": 13.7}, "LDA against r²SCAN+rVV10": {"on_each_member's_sign": {"agree": 2, "disagree": 0}, "on_each_pair's_order": {"agree": 1, "disagree": 0}, "mean_difference": -0.145, "mean_absolute_difference_as_percent_of_the_mean_size": 9.3, "mean_absolute_difference_in_changes_between_members_as_percent_of_their_mean_size": 10.9}, "RPBE against r²SCAN+rVV10": {"on_each_member's_sign": {"agree": 2, "disagree": 0}, "on_each_pair's_order": {"agree": 1, "disagree": 0}, "mean_difference": -0.195, "mean_absolute_difference_as_percent_of_the_mean_size": 12.5, "mean_absolute_difference_in_changes_between_members_as_percent_of_their_mean_size": 12.0}}}, {"quantity": "the upward polarisation in the film's middle, as a share of the bulk's at the same strain, after relaxing from the upward state", "methods_and_checks": ["Each is a shorted, periodic stack at 0 K, relaxed in r²SCAN+rVV10 in VASP from one domain, with interfaces that the learned potential PET-MAD proposed. The other methods are single points on that structure. The electrodes are strained onto the film, by amounts and in cells that can differ between members. An alloy is one ordered arrangement. A stack with an electrode of pure Fe, Co or Ni has collinear spin, and any other has no spin, even if it's magnetic. The barriers' changes on switching also miss our mark. Eight are a mean of 0.7 eV (130%) from measured ones, which is worse than guessing no change. SrRuO₃'s screening length on BaTiO₃ is 2.1 and 3.4 times two measured ones. An electrode twice as thick moved two stacks' changes by 0.05 eV (14 and 10%). Faces of nearly the same energy can have very different barriers, and the search can miss a lower one. Between HfO₂, Hf₀.₅Zr₀.₅O₂ and ZrO₂ on one electrode, beyond the usual shift between those films, 30% of the barriers differed by over 0.25 eV (14% of their mean), and the worst by 2.5 eV, which can reverse the change on switching. So such a difference may come from the face that was found, and not from the film or electrode."], "members": [{"member": "AlN", "note": "Its cell has 75 Å², with an electrode strained by up to 6%. It has doubts on a distorted electrode and the k-mesh.", "r²SCAN+rVV10": 0.99}, {"member": "Al₀.₆₇Sc₀.₃₃N", "note": "Its cell has 83 Å², with an electrode strained by up to 3%. Polarised upwards: Its middle is no longer one crystal: its layers differ, or its cells side by side do, as in domains. So no barrier or polarisation is given."}, {"member": "GaN", "note": "Its cell has 79 Å², with an electrode strained by up to 3%. The film is reconstructed at the face that the polarisation points towards, which can move a barrier by several tenths of an eV. It has doubts on the k-mesh. ", "r²SCAN+rVV10": 1.0}]}, {"quantity": "the top electrode's electron barrier with the polarisation pointing away from it, less that with it pointing towards it, in eV", "methods_and_checks": ["Each is a shorted, periodic stack at 0 K, relaxed in r²SCAN+rVV10 in VASP from one domain, with interfaces that the learned potential PET-MAD proposed. The other methods are single points on that structure. The electrodes are strained onto the film, by amounts and in cells that can differ between members. An alloy is one ordered arrangement. A stack with an electrode of pure Fe, Co or Ni has collinear spin, and any other has no spin, even if it's magnetic. A barrier is the distance from the Fermi level to the film's band edge, extrapolated to its outermost cations along the straight line of the electrostatic potential at its middle's atoms, whose slope is the field. In a polar (001) fluorite that line is fitted with a tail from each face, which falls to 31% a plane, so its field is the one that the middle would have without the faces' distortions. A cubic electrode on a perovskite starts from one registry in both polarities, and otherwise each polarity has its own lowest interfaces. A change in their bonding can outweigh the imperfect screening, and reverse the sign. The barriers' changes on switching also miss our mark. Eight are a mean of 0.7 eV (130%) from measured ones, which is worse than guessing no change. SrRuO₃'s screening length on BaTiO₃ is 2.1 and 3.4 times two measured ones. An electrode twice as thick moved two stacks' changes by 0.05 eV (14 and 10%). Faces of nearly the same energy can have very different barriers, and the search can miss a lower one. Between HfO₂, Hf₀.₅Zr₀.₅O₂ and ZrO₂ on one electrode, beyond the usual shift between those films, 30% of the barriers differed by over 0.25 eV (14% of their mean), and the worst by 2.5 eV, which can reverse the change on switching. So such a difference may come from the face that was found, and not from the film or electrode."]}, {"quantity": "the top electrode's effective screening length, in Å", "methods_and_checks": ["Each is a shorted, periodic stack at 0 K, relaxed in r²SCAN+rVV10 in VASP from one domain, with interfaces that the learned potential PET-MAD proposed. The other methods are single points on that structure. The electrodes are strained onto the film, by amounts and in cells that can differ between members. An alloy is one ordered arrangement. A stack with an electrode of pure Fe, Co or Ni has collinear spin, and any other has no spin, even if it's magnetic. A barrier is the distance from the Fermi level to the film's band edge, extrapolated to its outermost cations along the straight line of the electrostatic potential at its middle's atoms, whose slope is the field. In a polar (001) fluorite that line is fitted with a tail from each face, which falls to 31% a plane, so its field is the one that the middle would have without the faces' distortions. The effective screening length is ε₀ times the barrier's change on switching, over the displacement field's. A cubic electrode on a perovskite starts from one registry in both polarities, and otherwise each polarity has its own lowest interfaces. A change in their bonding can outweigh the imperfect screening, and reverse the sign. The barriers' changes on switching also miss our mark. Eight are a mean of 0.7 eV (130%) from measured ones, which is worse than guessing no change. SrRuO₃'s screening length on BaTiO₃ is 2.1 and 3.4 times two measured ones. An electrode twice as thick moved two stacks' changes by 0.05 eV (14 and 10%). Faces of nearly the same energy can have very different barriers, and the search can miss a lower one. Between HfO₂, Hf₀.₅Zr₀.₅O₂ and ZrO₂ on one electrode, beyond the usual shift between those films, 30% of the barriers differed by over 0.25 eV (14% of their mean), and the worst by 2.5 eV, which can reverse the change on switching. So such a difference may come from the face that was found, and not from the film or electrode."]}, {"quantity": "the field along the polarisation, in MV/cm", "methods_and_checks": ["Each is a shorted, periodic stack at 0 K, relaxed in r²SCAN+rVV10 in VASP from one domain, with interfaces that the learned potential PET-MAD proposed. The other methods are single points on that structure. The electrodes are strained onto the film, by amounts and in cells that can differ between members. An alloy is one ordered arrangement. A stack with an electrode of pure Fe, Co or Ni has collinear spin, and any other has no spin, even if it's magnetic. A barrier is the distance from the Fermi level to the film's band edge, extrapolated to its outermost cations along the straight line of the electrostatic potential at its middle's atoms, whose slope is the field. In a polar (001) fluorite that line is fitted with a tail from each face, which falls to 31% a plane, so its field is the one that the middle would have without the faces' distortions. A cubic electrode on a perovskite starts from one registry in both polarities, and otherwise each polarity has its own lowest interfaces. A change in their bonding can outweigh the imperfect screening, and reverse the sign. The barriers' changes on switching also miss our mark. Eight are a mean of 0.7 eV (130%) from measured ones, which is worse than guessing no change. SrRuO₃'s screening length on BaTiO₃ is 2.1 and 3.4 times two measured ones. An electrode twice as thick moved two stacks' changes by 0.05 eV (14 and 10%). Faces of nearly the same energy can have very different barriers, and the search can miss a lower one. Between HfO₂, Hf₀.₅Zr₀.₅O₂ and ZrO₂ on one electrode, beyond the usual shift between those films, 30% of the barriers differed by over 0.25 eV (14% of their mean), and the worst by 2.5 eV, which can reverse the change on switching. So such a difference may come from the face that was found, and not from the film or electrode."]}]}